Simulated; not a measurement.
{"formula": "Zn3P2S8", "space_group": "P-4n2", "property": "vacancy", "of": {"defect": "Zn vacancy", "site": ["Zn", "4h", 0, 0.5, 0.0154], "charge": 0}, "method": {"name": "r²SCAN supercell, relaxed in a fixed cell", "program": "dft", "known_error": "In 25 pure metals the vacancy's energy was 0.3 eV from the measured one on average and up to 1.1 eV off, and five vacancies other than O's in compounds with a gap were 0.2 to 1.1 eV too low; no alloy or metallic compound was checked, and of magnetic compounds only two oxides, whose O vacancies were 0.3 and 0.9 eV too high."}, "notes": ["It is in a supercell of 78 atoms that repeats every 11.1 Å.", "In the compound the chemical potential of Zn is at most its element's, and wherever it is lower, the vacancy costs less by as much.", "Only the neutral defect was calculated, though in a crystal with a gap a charged one may cost less.", "An element's sites are numbered in the order in which the structure lists them.", "The remaining notes are on the crystal's structure and ground state.", "The gap in r²SCAN is typically 20 to 30% too narrow, by our tests."], "structure": {"cell": {"a": 7.833, "c": 9.096}, "sites": [["Zn", "2a", 0, 0, 0], ["Zn", "4h", 0, 0.5, 0.0154], ["P", "4f", 0.2423, 0.2577, 0.25], ["S", "8i", 0.0235, 0.7485, 0.8622], ["S", "8i", 0.0312, 0.237, 0.3749]], "relaxed_in": "r²SCAN", "starting_structure": "a measured one from the Crystallography Open Database"}, "values": {"formation_energy_with_its_atom_put_in_its_element_eV": 3.4, "element_as": "hcp Zn (space group P6_3/mmc)", "change_of_net_moment_muB": 0.0}, "ground_state": {"method": "r²SCAN", "program": "dft", "energy_above_hull_meV_per_atom": 0, "magnetic_order": "none"}, "notes_on_the_results": {"notes": ["Of the sites that DFT relaxed, the cheapest is Zn2. With no atom moved, it would take 4.34 eV in a run without spin, and perhaps far less with spin.", "Relaxing moves the nearest atoms: 4 S by between 0.88 Å inwards and 0.12 Å outwards. The distances that shorten by 0.4 Å or more, to under 3.6 Å, are 1 S–S from 4.15 to 2.06 Å, 1 S–S from 3.75 to 3.28 Å, 2 P–S from 4.64 to 3.42 Å and 2 S–S from 3.97 to 3.49 Å.", "The crystal's gap in r²SCAN is 2.72 eV, and the vacancy leaves 2.0 empty states in it, about 2.0 eV above the valence band.", "A learned potential (PET-OMat) gave DFT its first guesses. It also pushed the atoms around this vacancy to look for other minima, and the lowest that it reached in that way led DFT to the form that counts. Such a search can miss a still lower one. Six further starting structures for DFT had a new bond between two of the vacancy's anions. Those gave no clearly lower form. Also relaxed: Zn1, 0.35 eV higher (its largest move is S's 0.14 Å); Zn2 from its first guess, 0.50 eV higher (its largest move is S's 0.16 Å)."]}, "run_times": {"this_property": ["The learned potential PET-OMat, relaxations of a supercell with a vacancy (77 atoms, 2 defect positions): 46 s on 16 vCPUs (AMD EPYC).", "r²SCAN relaxation in a fixed cell, 17 runs (4 k-points): from 27 s (78 atoms, 6 steps) to 64 s (77 atoms, spin-polarised, 7 steps) on 16 vCPUs, summing to 11 min.", "r²SCAN single point, 29 runs (77 atoms): from 17 s (4 k-points) to 44 s (4 k-points, spin-polarised) on 16 vCPUs (AMD EPYC), summing to 15 min.", "r²SCAN single point, 2 runs (26 atoms): 14 s (12 k-points) and 37 s (45 k-points) on 4 vCPUs (AMD EPYC).", "Together these used 7.2 vCPU-hours.", "Its runs, timed or not, include those on the perfect crystal, but not any shared ones behind its element's energy."]}}